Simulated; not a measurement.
{"formula": "Cs2Rb2HgSb2", "space_group": "R-3m", "property": "band gap", "method": {"name": "HSE06, without phonons or spin–orbit coupling, but for the values that name the coupling", "program": "dft", "known_error": "In our tests on 150 semiconductors to which it gave 1 to 4 eV, HSE06 missed the measured gap by 0.3 eV on average, and was up to about 1 eV too narrow in ionic ones."}, "notes": ["The change that spin–orbit coupling makes to the gap is from HSE06 made self-consistent with it.", "Coordinates of k are in the reciprocal axes of the conventional cell."], "structure": {"cell": {"a": 6.261, "c": 31.573}, "sites": [["Cs", "6c", 0, 0, 0.205], ["Rb", "6c", 0, 0, 0.3782], ["Hg", "3a", 0, 0, 0], ["Sb", "6c", 0, 0, 0.0841]], "relaxed_in": "r²SCAN+rVV10", "starting_structure": "a calculated one from the Open Quantum Materials Database"}, "values": {"band_gap_eV": 1.35, "gap_type": "indirect", "valence_top_at": "zone-boundary point k = (0.5, 0, 0.5)", "conduction_bottom_at": "Γ", "least_direct_gap_eV": 1.52, "least_direct_gap_at": "Γ", "band_gap_with_spin_orbit_eV": 1.33, "gap_type_with_spin_orbit": "direct, or nearly so", "least_direct_gap_with_spin_orbit_eV": 1.33}, "ground_state": {"method": "r²SCAN+rVV10", "program": "dft", "energy_above_hull_meV_per_atom": 5, "band_gap_eV": 1.02, "band_gap_with_spin_orbit_eV": 1.0, "magnetic_order": "none"}, "run_times": {"this_property": ["HSE06 single point with band energies, 2 runs (7 atoms): 9 s (16 k-points, bands at 1 k-point) and 21 s (49 k-points, bands at 5 k-points) on 16 vCPUs (AMD EPYC).", "HSE06+SOC single point with band energies (7 atoms, 16 k-points, bands at 1 k-point): 45 s on 16 vCPUs (AMD EPYC).", "Together these used 20 vCPU-minutes."]}}